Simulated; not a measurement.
{"formula": "AgCoO2", "space_group": "P6_3/mmc", "property": "self-trapping of a carrier as a small polaron", "of": {"carrier": "hole"}, "method": {"name": "r²SCAN supercell at one k-point, searched from several distortions in PBEsol, with the carrier's self-interaction avoided by taking its energy from an orbital of the distorted, neutral cell and its forces from a run with a twentieth of it, and corrected for the cell's size", "program": "VASP 6.6.1, with our DFT code for the permittivities, and pydefect 0.10.1 for the correction", "known_error": "In 34 cases in oxides and halides, of which only three were free holes, it agreed with measurement on whether a carrier traps itself."}, "notes": ["The remaining notes are on the crystal's structure and ground state.", "r²SCAN puts Cu's and Ag's filled d levels too high, so such a compound's gap is typically 0.8 to 1.5 eV too narrow, and can close."], "structure": {"cell": {"a": 2.859, "c": 12.282}, "sites": [["Ag", "2c", "1/3", "2/3", 0.25], ["Co", "2a", 0, 0, 0], ["O", "4f", "1/3", "2/3", 0.0778]], "relaxed_in": "r²SCAN", "starting_structure": "a calculated one from the Materials Project"}, "values": {"trapping_energy_eV": null}, "ground_state": {"method": "r²SCAN", "program": "our DFT code", "energy_above_hull_meV_per_atom": 0, "magnetic_order": "none"}, "notes_on_the_results": {"notes": ["The supercell has 96 atoms, and its images lie 9.9 Å apart. In that cell, at one mean-value k-point, away from Γ, VASP relaxed five starting distortions with PBEsol, in which none gave a state that counts as trapped, and then the likeliest of them with r²SCAN. In r²SCAN, at that k-point, the undistorted cell's highest filled orbital is 62% on Co, 19% on Ag and 18% on O, counting only what lies within spheres about the atoms. The hole's level is the energy of the highest filled orbital of the distorted, neutral cell.", "No starting structure that finished left the hole localised."]}, "run_times": {"this_property": ["Our DFT code, r²SCAN single point (8 atoms, 128 k-points): 3 s on 4 vCPUs (AMD EPYC 9R45).", "Our DFT code, r²SCAN DFPT Γ-point phonons, permittivity and Born charges with their ground state (8 atoms, 363 k-points, further k-points of its own for the field's response): 21 s on 16 vCPUs (AMD EPYC).", "pydefect, finite-size charge corrections, 2 runs: 2 to 4 s each on 4 vCPUs."]}}